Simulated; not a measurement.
{"formula": "Nd2Zr2O7", "space_group": "Fd-3m", "property": "the elastic constants, and the bulk, shear and Young's moduli, in a hybrid", "method": {"name": "small strains in a hybrid, starting from the crystal as relaxed in r²SCAN0", "program": "dft", "run_in": "r²SCAN0", "as_run": ["The DFT code strained the relaxed crystal in r²SCAN0. Its stresses are corrected for a coarse k-mesh by runs of r²SCAN."], "in_general": "The crystal is strained slightly along each independent direction, in the hybrid that relaxed it and its own magnetic order. Each cell's atoms are relaxed on a coarse k-mesh, and r²SCAN's change of stress on a fine one corrects for that, except in a magnetic or correlated insulator, or where a strain nearly closes r²SCAN's gap. The moduli are Hill's means at 0 K. The DFT code relaxes the crystal and each strained cell's atoms, and gives the stresses. Our own scripts combine them and fit the constants.", "caveats": ["Our PAW files hold the 4f electrons of Nd in the core, as those of a trivalent ion, so its 4f moments and levels are left out unless a method treats that shell by name."]}, "notes": ["The DFT code strained the relaxed crystal in r²SCAN0. Its stresses are corrected for a coarse k-mesh by runs of r²SCAN."], "structure": {"origin_choice": 2, "cell": {"a": 10.665}, "sites": [["Nd", "16c", 0, 0, 0], ["Zr", "16d", 0.5, 0.5, 0.5], ["O", "8a", 0.125, 0.125, 0.125], ["O", "48f", 0.4161, 0.125, 0.125]], "relaxed_in": "r²SCAN0", "starting_structure": "a measured one from the Crystallography Open Database"}, "values": {"bulk_modulus_in_GPa": 185, "shear_modulus_in_GPa": 101, "Young's_modulus_in_GPa": 255}, "notes_on_the_results": {"notes": ["Elastic constants in GPa (atoms relaxed under strains of about 1%): C₁₁ = 315, C₁₂ = 119, C₄₄ = 102.", "A polycrystal, by Hill's mean: bulk modulus 185 GPa, shear modulus 101 GPa, Young's modulus 255 GPa, Poisson's ratio 0.27.", "Held at r²SCAN0's lattice and not its own, and with its atoms relaxed, r²SCAN gives a bulk modulus of 185 GPa and a shear modulus of 96.1 GPa."]}, "run_times": {"this_calculation": ["r²SCAN relaxation in a fixed cell for the elastic constants (22 atoms, 4×4×4 k-mesh, 3 steps): 26 s on 4 vCPUs (AMD EPYC).", "r²SCAN relaxation in a fixed cell for the elastic constants, 2 runs (22 atoms, 4×4×4 k-mesh, 3 steps): 11 s each on 16 vCPUs (AMD EPYC).", "r²SCAN0 relaxation in a fixed cell for the elastic constants, 2 runs (22 atoms, 2×2×2 k-mesh): 1.8 min (4 steps) and 2.0 min (3 steps) on 16 vCPUs.", "r²SCAN single point for the elastic constants, 4 runs (22 atoms): from 9 s (2×2×2 k-mesh) to 17 s (4×4×4 k-mesh) on 4 vCPUs (AMD EPYC), summing to 53 s.", "Together these used 72 vCPU-minutes."]}}